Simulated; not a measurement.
{"subject": "ZnTe with As on 3.12% of the Te sites (5.6×10²⁰ cm⁻³)", "series": ["Dopants on 3.12% of the Te sites of ZnTe (5.6×10²⁰ cm⁻³)", "As on Te in ZnTe"], "host": {"name": "ZnTe", "space_group": "F-43m", "conventional_vectors_ang": {"a": [6.081, 0.0, 0.0], "b": [0.0, 6.081, 0.0], "c": [0.0, 0.0, 6.081]}, "about": "Its lattice was relaxed beforehand in our DFT code, with r²SCAN+rVV10.", "conduction_edge_at": "Γ", "valence_edge_at": "Γ"}, "cell": {"about": "One neutral dopant in a periodic cell with the undoped lattice, so the dopants form an ordered array, all of them substitutional, with no pairs, clusters or compensating defects. It doesn't show whether so much can be dissolved, or how much of it would be active in a real sample. In particular, one neutral dopant can't form a negative DX centre by taking another's electron.", "formula": "Zn32Te31As", "nearest_dopants_apart_ang": 12.2, "vectors_ang": [[12.163, 0.0, 0.0], [0.0, 12.163, 0.0], [0.0, 0.0, 12.163]]}, "structure": {"method": "r²SCAN in VASP 6.6.1 (our patched build), on a k-mesh of 3×3×3, through Γ, with our own optimiser. PBEsol first relaxed 6 starts with no symmetry in a cell of 64 atoms: the dopant on its site, with its neighbours moved out or in, with a bond broken in either of two ways, and shaken. r²SCAN then relaxed the lowest few there, each with the symmetry that it nearly had, and the best once more with no symmetry and a bond stretched. A form with less symmetry is taken only if it's lower by about 0.03 eV. In r²SCAN, a dopant whose valence differs from the replaced atom's began with a moment, and unless one is given lost it, or was lower without it. A hybrid's own relaxation, which wasn't run, might trap a carrier that this leaves free.", "site": "Te site, beside 4 Zn", "point_group": "-43m", "keeps_the_site's_symmetry": true, "dopant's_move_ang": 0.0, "bonds_ang": ["Zn 2.400", "Zn 2.400", "Zn 2.400", "Zn 2.400"], "the_replaced_atom's_bonds_ang": ["Zn 2.633", "Zn 2.633", "Zn 2.633", "Zn 2.633"], "atoms_near_the_dopant_ang": ["As 0.000 0.000 0.000", "Zn -1.386 -1.386 -1.386", "Zn -1.386 1.386 1.386", "Zn 1.386 -1.386 1.386", "Zn 1.386 1.386 -1.386"]}, "lattice_strain": {"method": "r²SCAN in VASP 6.6.1 (our patched build): the doped cell's stress, less the undoped cell's and corrected for the plane waves' cutoff and the forces left on its atoms, over the host's stiffness. This is the strain that would free the cell, to first order, averaged over the dopant's orientations. It includes the free carriers' own effect. The bands below are at the undoped lattice, and the gap's further change is the undoped host's under this strain, in r²SCAN.", "known_error": "Against measured lattices, for 17 dopants in Si, Ge, diamond, GaAs, GaSb and two oxides, the median error in the strain over the dopants' density was 0.25 Å³, or 9%, with every sign right, which passed our check. In those oxides, Nb's in SrTiO₃ was 1% too large, and Sn's in In₂O₃ 37% too small. It has no layered host.", "mean_linear_strain_percent": -0.273, "linear_strain_over_the_dopants'_density_ang3": -4.91, "gap's_further_change_eV": 0.042}, "bands": {"method": "Each method is a self-consistent run in VASP 6.6.1 (our patched build) on the structure above, with a Gaussian smearing of 0.08 eV and no spin–orbit coupling. Our own script unfolds its orbitals by projecting them on the host's Bloch states. A doped cell's band edge is where most of the weight of the host's edge state has gone, so the dopant's own states may lie in the gap beyond it. Where the dopant splits degenerate states, an edge or valley is the mean of those that fold onto one k-point of the cell. Changes are from the same cell with no dopant, and an edge's own shift is against the mean potential at the cores of the host's atoms beyond the dopant's neighbours. A share on an atom is that of the weight within all the atoms' spheres. Carriers count as free where over half of their orbital (or 35%, if that gives a whole number of them) lies on the host's few states nearest the edge, or nearly all on its nearest dozen, and the edge itself holds some. Two filled orbitals that share one such state evenly count as one. The plane waves reach 430 eV, with the PAW files As_GW, Te_GW and Zn_GW. The undoped host's Fermi surface for that many carriers comes from fine k-meshes of its primitive cell, in the same method, at 0 K, and gives the rigid bands' values. The unfolded band's shift and slope at 4 pairs of k-points then give the values with the dopant, and those with the same carriers in a uniform background in its place. Those points lie away from the array's Bragg planes, on HSE06's surface for the nearest of 0.5, 1, 2 or 3 carriers in the cell. An ordered array also slows an orbital just by mixing in the host's states that it folds nearby, as a random alloy wouldn't. So the slope is divided by that which the same mixture of up to 14 of the nearest would have in the rigid bands. The Fermi level and the edges keep the array's repulsion between those states, except among nearly level ones, whose mean is taken. The optical mass is ne²/ε₀ωp², with ωp unscreened, so a measured plasma edge lies lower by about √ε∞. It has no enhancement by phonons. None of these functionals has the carriers' dynamical screening, which narrows a real doped crystal's gap, and only the hybrid has part of their exchange. The absorption edge is the lowest vertical transition that the carriers don't block, whether or not it's allowed, with no excitons or band tails. The band that holds no carriers is taken to shift as its edge does. The array folds host states near the valence edge onto each other, and the dopant's self-consistent potential mixes them. The scattering potential is the root-mean-square matrix element between those that first become nearly level, about 0.21 eV from the edge and 0.52 Å⁻¹ apart, times the cell's volume. Where a second band is nearly level at the same wavevector, the mean includes the element with it too, which may be zero by symmetry. In the Born approximation the rate of scattering between them goes as its square. It isn't a mobility, and says nothing of scattering between other states. It's left out where the dopant mixes them strongly with further levels.", "known_error": "The masses missed our check against measured plasma energies: for 10 pairs of host and dopant, HSE06's median error was 32%, and the meta-GGAs' 19 to 34%. In HSE06, Mo in In₂O₃ got no mass, and counts as a miss. P in Ge was within 1%, Sn in In₂O₃ about 10% too light, C in GaAs 45% too heavy, and Nb in SrTiO₃ 65% too light. Two labs' masses for Al in ZnO themselves differ by a factor of 1.8. The rise of the absorption edge, or of the Fermi level over the valence edge, missed our check: for 10 donors in oxides and GaN, HSE06's was always above the measured one, by a median of 0.24 eV, or 82%, and the meta-GGAs' by 0.23 to 0.29 eV. It had the right order in 39 of the 41 pairs of one lab's samples that differ by over 0.05 eV. The gap's narrowing by carriers missed our check: for Si in β-Ga₂O₃ and Zn in GaAs, HSE06 gave only about 12% of that inferred from measurements, and the meta-GGAs about 5%. In our tests on F in ZnO and Al in Si, a cutoff of 620 eV with finer grids moved the meta-GGAs' change of gap, Fermi level and mass by at most 1%. For Al in 54 atoms of Si, a finer k-mesh moved HSE06's by 3%, 1% and under 1%. The array's shape matters. For 147 dopants in two shapes of cell, scaled to one concentration, r²SCAN's change of gap differed by a median of 0.012 eV (28% of it), and for one in ten by over 0.04 eV, or more than its own size. Between two shapes of cell, for 120 donors and acceptors in r²SCAN, the dopant's effect on the Fermi level differed by a median of 0.006 eV (2% of its depth), and for one in ten by over 0.04 eV (9%). Its effect on the mass differed by under 4% of the mass for nine in ten. ", "r²SCAN, a meta-GGA": {"k_mesh": "5×5×5, through Γ", "spin": "It was run without spin.", "outcome": "Each dopant gives 1 free hole to the host's valence band, or 5.6×10²⁰ cm⁻³.", "undoped_gap_eV": 1.862, "gap_change_eV": -0.056, "conduction_edge": {"shift_eV": 0.014, "weight_kept_percent": 99, "on_the_dopant_percent": 1.8}, "valence_edge": {"shift_eV": 0.07, "weight_kept_percent": 97, "on_the_dopant_percent": 3.9}, "next_valleys": [{"band": "conduction", "at": "L", "from_the_edge_when_undoped_eV": 0.355, "change_eV": 0.021}], "free_holes": {"with_the_dopant": {"fermi_level_below_the_valence_edge_eV": 0.153, "fermi_level_below_the_conduction_edge_eV": 1.958, "absorption_edge's_rise_eV": 0.218, "optical_mass_in_electron_masses": 0.521, "unscreened_plasma_energy_eV": 1.21}, "undoped_in_a_uniform_background": {"gap_change_eV": 0.01, "fermi_level_below_the_valence_edge_eV": 0.16, "absorption_edge's_rise_eV": 0.291, "optical_mass_in_electron_masses": 0.515, "unscreened_plasma_energy_eV": 1.22}, "undoped_with_rigid_bands": {"fermi_level_below_the_valence_edge_eV": 0.16, "absorption_edge's_rise_eV": 0.281, "optical_mass_in_electron_masses": 0.513, "unscreened_plasma_energy_eV": 1.22, "states_at_the_fermi_level_per_eV_cm3": 5.3e+21}, "rigid_bands'_change_with_spin_orbit_coupling": {"fermi_level's_depth_eV": 0.132, "optical_mass_percent": 14}}, "band_at_the_fermi_surface": {"slope_over_the_undoped_band's": 0.99, "at_each_pair_of_k_points": [0.99, 0.99, 0.99, 0.98], "with_only_the_seven_nearest_put_down_to_the_array": 0.97, "with_the_array's_own_slowing": 0.96, "weight_kept_percent": 94, "on_the_dopant_percent": 4.8, "mostly_in_its_shell": "p", "on_the_replaced_atom_when_undoped_percent": 2.6}, "scattering_potential_for_holes_eV_ang3": 51.0}, "TASK, a meta-GGA made for band gaps": {"k_mesh": "5×5×5, through Γ", "spin": "It was run without spin.", "outcome": "Each dopant gives 1 free hole to the host's valence band, or 5.6×10²⁰ cm⁻³.", "undoped_gap_eV": 2.639, "gap_change_eV": -0.07, "conduction_edge": {"shift_eV": -0.002, "weight_kept_percent": 99, "on_the_dopant_percent": 1.8}, "valence_edge": {"shift_eV": 0.068, "weight_kept_percent": 97, "on_the_dopant_percent": 4.2}, "next_valleys": [{"band": "conduction", "at": "L", "from_the_edge_when_undoped_eV": 0.259, "change_eV": 0.025}], "free_holes": {"with_the_dopant": {"fermi_level_below_the_valence_edge_eV": 0.156, "fermi_level_below_the_conduction_edge_eV": 2.726, "absorption_edge's_rise_eV": 0.198, "optical_mass_in_electron_masses": 0.518, "unscreened_plasma_energy_eV": 1.22}, "undoped_in_a_uniform_background": {"gap_change_eV": 0.012, "fermi_level_below_the_valence_edge_eV": 0.164, "absorption_edge's_rise_eV": 0.287, "optical_mass_in_electron_masses": 0.511, "unscreened_plasma_energy_eV": 1.22}, "undoped_with_rigid_bands": {"fermi_level_below_the_valence_edge_eV": 0.164, "absorption_edge's_rise_eV": 0.276, "optical_mass_in_electron_masses": 0.509, "unscreened_plasma_energy_eV": 1.23, "states_at_the_fermi_level_per_eV_cm3": 5.1e+21}}, "band_at_the_fermi_surface": {"slope_over_the_undoped_band's": 0.98, "at_each_pair_of_k_points": [0.99, 0.98, 0.98, 0.98], "with_only_the_seven_nearest_put_down_to_the_array": 0.97, "with_the_array's_own_slowing": 0.95, "weight_kept_percent": 93, "on_the_dopant_percent": 5.2, "mostly_in_its_shell": "p", "on_the_replaced_atom_when_undoped_percent": 2.6}, "scattering_potential_for_holes_eV_ang3": 57.0}, "LAK, a meta-GGA made for gaps and bonding": {"k_mesh": "5×5×5, through Γ", "spin": "It was run without spin.", "outcome": "Each dopant gives 1 free hole to the host's valence band, or 5.6×10²⁰ cm⁻³.", "undoped_gap_eV": 2.136, "gap_change_eV": -0.059, "conduction_edge": {"shift_eV": 0.014, "weight_kept_percent": 99, "on_the_dopant_percent": 1.8}, "valence_edge": {"shift_eV": 0.073, "weight_kept_percent": 97, "on_the_dopant_percent": 4.0}, "next_valleys": [{"band": "conduction", "at": "L", "from_the_edge_when_undoped_eV": 0.255, "change_eV": 0.022}], "free_holes": {"with_the_dopant": {"fermi_level_below_the_valence_edge_eV": 0.153, "fermi_level_below_the_conduction_edge_eV": 2.231, "absorption_edge's_rise_eV": 0.214, "optical_mass_in_electron_masses": 0.527, "unscreened_plasma_energy_eV": 1.21}, "undoped_in_a_uniform_background": {"gap_change_eV": 0.003, "fermi_level_below_the_valence_edge_eV": 0.161, "absorption_edge's_rise_eV": 0.283, "optical_mass_in_electron_masses": 0.521, "unscreened_plasma_energy_eV": 1.21}, "undoped_with_rigid_bands": {"fermi_level_below_the_valence_edge_eV": 0.161, "absorption_edge's_rise_eV": 0.281, "optical_mass_in_electron_masses": 0.519, "unscreened_plasma_energy_eV": 1.22, "states_at_the_fermi_level_per_eV_cm3": 5.3e+21}}, "band_at_the_fermi_surface": {"slope_over_the_undoped_band's": 0.98, "at_each_pair_of_k_points": [0.99, 0.98, 0.98, 0.98], "with_only_the_seven_nearest_put_down_to_the_array": 0.97, "with_the_array's_own_slowing": 0.95, "weight_kept_percent": 94, "on_the_dopant_percent": 4.9, "mostly_in_its_shell": "p", "on_the_replaced_atom_when_undoped_percent": 2.6}, "scattering_potential_for_holes_eV_ang3": 52.0}, "no_result": {"HSE06": "It wasn't run in this cell."}, "agreement": "The methods agree on the number of free carriers. At the undoped lattice the gap narrows in r²SCAN, TASK and LAK. Against the rigid bands', the optical mass changes by no more than 8% in r²SCAN, TASK and LAK."}, "run_times": ["PBEsol relaxation of a doped cell in VASP, 6 runs (64 atoms): 184 to 775 s each on 16 vCPUs (AMD EPYC, Intel Xeon).", "r²SCAN relaxation of a doped cell in VASP, 2 runs (64 atoms): 1,386 to 3,911 s each on 32 vCPUs (Intel Xeon).", "r²SCAN bands of the doped cell in VASP (64 atoms): 1,341 s on 32 vCPUs (AMD EPYC).", "r²SCAN stress of the doped cell in VASP (64 atoms): 1,378 s on 32 vCPUs (AMD EPYC).", "r²SCAN stress of the undoped cell in VASP (64 atoms): 1,825 s on 32 vCPUs (Intel Xeon).", "r²SCAN bands of the undoped cell in VASP (64 atoms): 1,326 s on 32 vCPUs (AMD EPYC).", "r²SCAN bands of the undoped cell with carriers in a uniform background in VASP (64 atoms): 1,155 s on 32 vCPUs (AMD EPYC).", "TASK bands of the doped cell in VASP (64 atoms): 2,101 s on 32 vCPUs (AMD EPYC).", "TASK bands of the undoped cell in VASP (64 atoms): 1,248 s on 32 vCPUs (AMD EPYC).", "TASK bands of the undoped cell with carriers in a uniform background in VASP (64 atoms): 1,363 s on 32 vCPUs (AMD EPYC).", "LAK bands of the doped cell in VASP (64 atoms): 1,166 s on 32 vCPUs (Intel Xeon).", "LAK bands of the undoped cell in VASP (64 atoms): 1,181 s on 32 vCPUs (AMD EPYC).", "LAK bands of the undoped cell with carriers in a uniform background in VASP (64 atoms): 1,666 s on 32 vCPUs (AMD EPYC)."]}